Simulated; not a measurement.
{"formula": "MgZn2F6", "space_group": "P4_2/mnm", "property": "large polarons", "method": {"name": "r²SCAN, by Fröhlich's model and Feynman's solution of it, from the band masses, the Born charges and the vibrations at Γ", "program": "dft", "known_error": "In our tests on six simple semiconductors and halides, the electrons' coupling lay within 20% of the value that follows from measurements in five (listed by Devreese, arXiv:cond-mat/0004497) and was half of it in CuCl (whose measured phonon we took from memory), and holes, edges of d or f bands and compounds of Pb, Bi or Po weren't tested."}, "notes": ["Masses are in electron masses, at the polar phonons' energy from each band edge, and α is the Fröhlich coupling. The model leaves out short-range forces, which can trap a carrier whatever its α.", "Here k is in the reciprocal vectors of the cell that is given.", "The remaining notes are on the crystal's structure and ground state.", "The gap of a halide in r²SCAN is typically 25 to 35% too narrow, by our tests."], "structure": {"cell": {"a": 4.677, "c": 9.3}, "sites": [["Mg", "2a", 0, 0, 0], ["Zn", "4e", 0, 0, 0.3336], ["F", "4f", 0.2996, 0.2996, 0], ["F", "8j", 0.3046, 0.3046, 0.3365]], "relaxed_in": "r²SCAN", "starting_structure": "a calculated one from the Alexandria database"}, "values": {"electron_frohlich_coupling": 3.29, "electron_polaron_binding_meV": 192, "electron_polaron_mass_m_e": 1.0, "hole_frohlich_coupling": 9.48, "hole_polaron_binding_meV": null, "hole_polaron_mass_m_e": null, "mean_longitudinal_polar_phonon_meV": 56}, "ground_state": {"method": "r²SCAN", "program": "dft", "energy_above_hull_meV_per_atom": 2, "magnetic_order": "none"}, "notes_on_the_results": {"notes": ["ε∞ is 2.25 and ε₀ is 6.63, and 1/ε∞ − 1/ε₀, as a mean over directions, is 0.294. The longitudinal polar modes that screen most lie between 29 and 69 meV.", "Electrons, at Γ: the conductivity mass is 0.50, and α uses ⟨√m⟩² = 0.50. Summed over the polar modes, α is 3.29, and with a mean phonon of 56 meV the length √(ħ/2mω) is 11.7 Å. The polaron is bound by 192 meV, and its mass is 1.0.", "Holes, at a point near k = (0.38, 0, 0): the conductivity mass is 3.5, and α uses ⟨√m⟩² = 4.1. Summed over the polar modes, α is 9.48, and with a mean phonon of 56 meV the length √(ħ/2mω) is 4.1 Å. The polaron is bound by 691 meV, and its mass is 360. With the band's anisotropy, the coupling adds to the polaron's mass, to first order, as α = 11.00 would in a round band. By direction and band, the masses run from about 1.7 to 7.6 or more, so one mass stands for them only roughly. The polaron's binding and mass count as no value, since so strongly coupled a carrier may well trap itself and hop, which a large polaron's model doesn't describe. Many carriers would lie further from the edge than the band was followed, so the conductivity mass and the polaron's mass are rough. At 0.40 Å⁻¹ from this edge the band is still within 0.02 eV of it, where even the heaviest fitted mass would put it 0.08 eV away. So the band is flatter along that way than the model takes it to be, or has another valley there, and these carriers' values are rough.", "Each band within 0.12 eV of an edge is calculated out to 0.4 Å⁻¹ from it, and interpolated smoothly between the calculated directions. The conductivity mass is from the carriers' mean squared speed in those bands, by Boltzmann's weights. Their kT is set to two fifths of the phonons' energy, so that a parabolic band's current would be carried at that energy.", "For the coupling and the range of masses, a band is taken as a parabola in each direction, which understates α and the polaron's mass where it flattens further out. Where it doesn't reach the phonons' energy, the parabola is fitted where it comes nearest to that, and is rough. In the coupling, a split-off band counts by its Boltzmann factor at 300 K, or is left out if it's over 0.04 eV away and flat in some direction. A polaron's mass is the conductivity mass times the factor that Feynman's whole solution gives for the ellipsoid that best fits its band."]}, "run_times": {"this_property": ["r²SCAN DFPT Γ-point phonons, permittivity and Born charges with their ground state (18 atoms, 75 k-points, further k-points of its own for the field's response): 46 s on 16 vCPUs (Intel Xeon).", "r²SCAN single point with band energies, 2 runs (18 atoms, 75 k-points): 5 s (bands at 1 k-point) and 41 s (bands at 49 k-points) on 4 vCPUs (Intel Xeon).", "r²SCAN single point with band energies (18 atoms, 75 k-points, bands at 99 k-points): 13 s on 16 vCPUs (Intel Xeon).", "Together these used 19 vCPU-minutes."]}}